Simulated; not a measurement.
{"formula": "CrSeS", "space_group": "P-6m2", "property": "electric field gradients and quadrupole couplings", "method": {"name": "r²SCAN+rVV10", "program": "dft", "known_error": "In our tests on 74 crystals, none a known magnet or with a U, 83 quadrupole couplings lay typically 10% from the measured ones, but small ones can be far off, and in four salts with nearly degenerate d orbitals Fe's Mössbauer splittings were mostly 1.6 to 3 times too large."}, "notes": ["The gradients are for atoms at rest. Vzz is the tensor's principal value of largest size. A coupling is the size of eQVzz/h, for the isotope's tabulated quadrupole moment Q (Stone, IAEA, INDC(NDS)-0833, 2021). A site's number counts its element's sites in the structure's order.", "The gradients are those of the magnetic state, whose order, uneven filling of the orbitals or slight distortion can give a site a gradient or an asymmetry that the structure's symmetry forbids. Where it makes a site's atoms differ, the largest is given. An NQR line leaves out the hyperfine field of that order, which would split it.", "The remaining notes are on the crystal's structure and ground state.", "r²SCAN+rVV10 can choose the wrong magnetic order, or give one to a crystal that really has none."], "caution": "The crystal's structure or ground state is in some doubt; see the notes after the results.", "values": {"sites": {"Cr1": {"Vzz_1e21_V_per_m2": -3.92, "asymmetry": 0.71, "isotope": "53Cr", "quadrupole_coupling_size_MHz": 14.2, "highest_NQR_line_MHz": 7.68}, "Cr2": {"Vzz_1e21_V_per_m2": -5.28, "asymmetry": 0.74, "isotope": "53Cr", "quadrupole_coupling_size_MHz": 19.1, "highest_NQR_line_MHz": 10.4}, "Se": {"Vzz_1e21_V_per_m2": -13.0, "asymmetry": 0.16}, "S": {"Vzz_1e21_V_per_m2": -5.74, "asymmetry": 0.06, "Vzz_axis": "along c", "isotope": "33S", "quadrupole_coupling_size_MHz": 9.64, "highest_NQR_line_MHz": 4.82}}}, "structure": {"cell": {"a": 3.211, "c": 12.511}, "sites": [["Cr", "1a", 0, 0, 0], ["Cr", "1b", 0, 0, 0.5], ["Se", "2h", "1/3", "2/3", 0.1274], ["S", "2i", "2/3", "1/3", 0.3855]], "relaxed_in": "r²SCAN+rVV10", "starting_structure": "a calculated one from the Open Quantum Materials Database"}, "ground_state": {"method": "r²SCAN+rVV10", "program": "dft", "energy_above_hull_meV_per_atom": 214, "magnetic_order": "antiferromagnetic"}, "notes_on_the_results": {"notes": ["Among the atoms of S, Vzz lies along 2 different directions.", "By Löwdin's projections, S's p orbital along the axis of Vzz holds 1.56 electrons, and the two across it 1.42 each on average. These counts move charge from anions to cations, so they compare only between sites with like neighbours, and to about 0.03 electron. In our tests an imbalance of under 0.2 electron followed the gradient poorly.", "The remaining notes are on the crystal's structure and ground state.", "A non-collinear magnetic order, of which none was calculated, is likely to be lower.", "In its magnetic order, a distortion strains the crystal by up to 0.6% and shifts atoms by up to 0.01 Å, which is averaged out in the structure that is given.", "Calculated moments can open a gap as narrow as this crystal's in one that is really a metal, as r²SCAN's do in TaSe₂, though a real gap may also be wider."]}, "run_times": {"this_property": ["r²SCAN+rVV10 single point with electric field gradients, 2 runs (24 atoms, spin-polarised): 85 s (210 k-points) and 2.4 min (432 k-points) on 16 vCPUs (AMD EPYC).", "r²SCAN+rVV10 single point (24 atoms, 210 k-points, spin-polarised): 1.7 min on 16 vCPUs (AMD EPYC).", "Together these used 89 vCPU-minutes."]}}